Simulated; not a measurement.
{"formula": "InAl4Sb5", "space_group": "Imm2", "property": "point defect", "of": {"defect": "In on Al's site", "site": ["Al", "4d", 0, 0.2021, 0.0005]}, "method": {"name": "DD-RSH-CAM supercell at one k-point, with the atoms held where r²SCAN+rVV10 left them after a search in PBEsol, and corrected for its size", "program": "VASP 6.6.1, with our DFT code for the band gap and the permittivities, and pydefect 0.10.1 for the correction", "known_error": "This sort of defect wasn't checked systematically, but donors' levels deeper than 0.1 eV were 0.4 eV from measured ones on average, and anion vacancies' 0.2 eV."}, "notes": ["An electron that might trap itself beside it wasn't sought. Only the nearest neighbours are listed, so longer bonds may be left out.", "The remaining notes are on the crystal's structure and ground state.", "The gap in r²SCAN+rVV10 is typically 20 to 30% too narrow, by our tests.", "With spin–orbit coupling a gap in r²SCAN+rVV10 is usually too narrow, so it needn't be nearer the real one than the gap without."], "values": {"host_band_gap_eV": 1.62, "stable_charges": [0], "transition_levels": []}, "structure": {"cell": {"a": 4.401, "b": 22.021, "c": 6.23}, "sites": [["In", "2a", 0, 0, 0], ["Al", "4d", 0, 0.2021, 0.0005], ["Al", "4d", 0, 0.3975, 0.9989], ["Sb", "2b", 0, 0.5, 0.2244], ["Sb", "4d", 0, 0.1053, 0.2564], ["Sb", "4d", 0, 0.3, 0.2548]], "relaxed_in": "r²SCAN+rVV10", "starting_structure": "a calculated one, made by putting other elements into a structure from the Materials Project or the Crystallography Open Database and relaxing it with the learned potential PET-OMat"}, "ground_state": {"method": "r²SCAN+rVV10", "program": "our DFT code", "energy_above_hull_meV_per_atom": 3, "magnetic_order": "none"}, "notes_on_the_results": {"notes": ["Charges from +2 to −2 were calculated, in a supercell of 50 atoms whose images lie 10.8 Å apart. There, at one mean-value k-point, away from Γ, VASP relaxed 14 defect structures with PBEsol, and then, with r²SCAN+rVV10, the best at each charge that the defect held. A relaxation stops, often at its first step in the second functional, once it is predicted to gain under 4 meV more in the first or 8 meV in the second, and that gain is counted. One that runs out of steps may have up to 50 meV left. The size correction (after Kumagai and Oba) uses a static permittivity of 12.3. Of two sites it is on the one that is lowest at a charge of 0, by 0.03 eV in PBEsol. Its other charges were started only there, and on another site its levels may differ.", "VASP then ran DD-RSH-CAM on one of the defect's structures and on the perfect cell, with the atoms held. Those are the states that were stable in r²SCAN or might become so, and the hybrid hasn't tested any other charge. The valence-band top is the perfect cell's highest level, moved by r²SCAN's step from its k-point to the true top, and the gap of 1.6 eV is DD-RSH-CAM's by our DFT code. These values leave out spin–orbit coupling, which narrows the ground state's gap by 0.18 eV. DD-RSH-CAM's share of exact exchange falls from 100% at short range to 9% at long range, which is the inverse of the crystal's electronic permittivity, and is half way between at 0.4 Å.", "The defect is neutral at every Fermi level, with no level found in the gap. No positive state was found to be stable in the gap. No negative state was found to be stable in the gap.", "Counting from the valence-band top, the study from r²SCAN+rVV10's energies, in HSE06's gap of 1.6 eV, has no level in the gap.", "At a charge of 0, it has 4 Sb at 2.80 Å, where Al had 4 Sb at 2.68 Å."]}, "run_times": {"this_property": ["Our DFT code, r²SCAN DFPT permittivity and Born charges with their ground state (10 atoms, 80 k-points, 280-point k-mesh for the density and further k-points of its own for the field's response): 1.8 min on 16 vCPUs (AMD EPYC).", "Our DFT code, RPA@r²SCAN dielectric matrix at one q-point with its ground state (10 atoms, 4 k-points, 1,260 empty bands, 150 eV screening cutoff): 37 s on 16 vCPUs (AMD EPYC).", "Our DFT code, DD-RSH-CAM single point (10 atoms, 64 k-points): 1.8 min on 16 vCPUs (AMD EPYC).", "Our DFT code, DD-RSH-CAM's screened stand-in single point with band energies (10 atoms, 64 k-points, bands at 3 k-points): 2.9 min on 16 vCPUs (AMD EPYC).", "Our DFT code, r²SCAN single point, 2 runs (10 atoms): 10 s (25 k-points) and 25 s (120 k-points) on 4 vCPUs (Intel Xeon).", "Our DFT code, r²SCAN single point with band energies, 5 runs (10 atoms): from 6 s (25 k-points, bands at 7 k-points) to 62 s (25 k-points, bands at 63 k-points) on 4 vCPUs, summing to 1.8 min.", "Our DFT code, HSE06 single point with band energies (10 atoms, 64 k-points, bands at 3 k-points): 3.0 min on 16 vCPUs (AMD EPYC).", "Our DFT code, r²SCAN DFPT Γ-point phonons, permittivity and Born charges with their ground state (10 atoms, 80 k-points, 280-point k-mesh for the density and further k-points of its own for the field's response): 2.2 min on 16 vCPUs (AMD EPYC).", "pydefect, finite-size charge corrections, 12 runs: 2 to 3 s each on 4 vCPUs (AMD EPYC), summing to 30 s.", "Its runs, timed or not, include those on the perfect crystal, and the semilocal search for the defect's structures."]}}